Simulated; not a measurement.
{"formula": "MnGa2Br2Cl6", "space_group": "C2/m", "property": "magnetic ground state among collinear orders", "method": {"name": "r²SCAN+U+rVV10 (U = 1.7 eV on Mn)", "program": "dft", "known_error": "On oxides and halides with a U in our tests, it told rightly whether a magnet has a net moment or is an antiferromagnet in 158 of 184, missed measured ordered moments by 0.3 μB on average, and gave an order to 10 of 11 that really have none. Its competing phases and elements may have used any of our builds. Put on one zero, their energies agreed within 0.13 meV per atom in nine of ten, but about one magnetic run in fifty ended in another state."}, "notes": ["The moments are spins alone, and a site's is that within a sphere whose radius is about 0.4 of its atom's shortest bond.", "In our tests on five chlorides and bromides, the gap in r²SCAN with a U was up to 1.5 eV too narrow."], "caution": "Some of these results are doubtful; see the notes after them.", "structure": {"cell": {"a": 12.009, "b": 8.458, "c": 5.953, "beta": 94.5}, "sites": [["Mn", "2a", 0, 0, 0], ["Ga", "4i", 0.1959, 0, 0.6346], ["Br", "4i", 0.3796, 0, 0.7546], ["Cl", "4i", 0.1806, 0, 0.2624], ["Cl", "8j", 0.0973, 0.199, 0.7608]], "relaxed_in": "r²SCAN+U+rVV10 (U = 1.7 eV on Mn)", "starting_structure": "a calculated one from the Open Quantum Materials Database"}, "values": {"magnetic_order": "antiferromagnetic", "kind_of_order_is_decided_in_this_method": false, "net_moment_μB_per_formula_unit": 0.0, "site_moments_μB": {"Mn": [4.51, -4.51]}, "list_of_orders": [{"order": "the ground state's order (spins opposed in all of the Mn–Mn pairs at 5.95 Å and all at 7.34 Å)", "energy_meV_per_magnetic_atom": -0.5}, {"order": "spins opposed in all of the Mn–Mn pairs at 5.95 Å and half at 7.34 Å", "energy_meV_per_magnetic_atom": -0.3}, {"order": "spins opposed in all of the Mn–Mn pairs at 5.95 Å and none at 7.34 Å", "energy_meV_per_magnetic_atom": -0.3}, {"order": "spins opposed in none of the Mn–Mn pairs at 5.95 Å and all at 7.34 Å", "energy_meV_per_magnetic_atom": -0.2}, {"order": "parallel spins", "energy_meV_per_magnetic_atom": 0}]}, "ground_state": {"method": "r²SCAN+U+rVV10", "program": "dft", "energy_above_hull_meV_per_atom": 1}, "notes_on_the_results": {"notes": ["By their coarse meshes of k-points, the list's energies can be several meV off.", "The lowest orders that were compared lie within 1 meV per magnetic atom of each other, so in this method the crystal would order only below about 10 K, if at all, unless other pairs of spins couple more strongly.", "The magnetic order is undecided, since the lowest states are too close to rank with confidence. One of them has a net moment of 5.0 μB per formula unit, and the values are for another. Spins are opposed in all of the Mn–Mn pairs at 5.95 Å and in all at 7.34 Å.", "This is the lowest state found from ten collinear starts. The list's distances and energies, per Mn, are from rougher runs with fewer k-points, on the structure relaxed from parallel spins. With the full k-points, and relaxed only where that promised a gain, this state lies 0.5 meV per Mn below parallel spins. Relaxing this order promised next to no gain, so its structure is the one to which the parallel start relaxed. The gap depends on the order: in r²SCAN+U+rVV10 and on the same k-points, another state, with a net moment of 5.0 μB per formula unit, has a gap that is 0.09 eV narrower. The list leaves out further states, from −0.1 up."]}}